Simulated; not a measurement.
{"conductor": "Cu (fcc)", "space_group": "Fm-3m (225)", "shape": "a free-standing (100) film", "atoms_in_the_bare_cut's_repeat": "Cu3", "nominal_thickness_nm_at_r²SCAN's_lattice": 0.54, "series": ["The (100) films of Cu (fcc)"], "about": "The ballistic conductance counts the channels that are open along the current, with the atoms at rest. It's the most that this perfect periodic structure could pass, with ideal contacts, and isn't a resistivity: a real line conducts far less once it's longer than a mean free path, and roughness can scatter its surface's states most.", "method": "Plane-wave PAW DFT in VASP, in r²SCAN, PBEsol and RPBE, at 450 eV, with the datasets Cu, about 15 Å of vacuum and no dipole correction. The structure is r²SCAN's, and in PBEsol and RPBE it's scaled evenly to that method's own bulk volume, without being relaxed again. The self-consistent run, which gives the work function, has a Gaussian smearing of 0.06 eV, and k-points that span 96 Å or more. In its fixed potential we took the bands and their slopes at 378 k-points in r²SCAN, on a mesh that is 2 times as fine near the Fermi level. Our own script then continued each level linearly across its cell of that mesh, found the chemical potential at 300 K, and averaged the number of open channels over the electrons' energies. The bulk's values are calculated likewise, along the same direction. The nominal thickness is that of a layer that holds the conductor's atoms at the bulk's mean volume for an atom. The excess energy is at 0 K, over as much of the bulk crystal as its atoms make. 1 fΩ m² is 10⁻¹⁵ Ω m², and one quantum is 77.5 µS.", "structure_found_by": "It's a flat cut through the crystal. It keeps r²SCAN's bulk lattice along its plane, in the shortest repeat. PBEsol relaxed all its atoms, both as cut and from a shaken start with no symmetry. The shaken one ended no lower, to within 4 meV, so r²SCAN then relaxed the other. Longer repeats and other packings weren't searched, so it needn't be the lowest form, and a real film might reconstruct or break up. r²SCAN's relaxation has 0.1 eV of smearing, and k-points that span 40 Å or more. With those it also tried a start with parallel moments and one with mixed signs. No moment of 0.1 μB stayed that lowers the cell by 3 meV, so the final runs start with no spin.", "tests": "Our sums gave free electrons' exact conductance within 1% in one, two and three dimensions, but they can miscount at a node or a small gap, usually upwards, unless the mesh there is very fine. Several metals' bulk conductances are within about 1% of those that a second code, our DFT code, gave by another method, and CoSi's and CuAl2's within 3%. A finer mesh moved most tested bulks' by at most about 1%. In seven films, of Cu, Ru, Mo, NiAl, MoP, CoSi and NbAs, a cutoff of 600 eV, 5 Å more vacuum, denser k-points or a finer mesh for the bands moved r²SCAN's conductance by at most 1.1%, its excess energy by 0.4% and its work function by 0.03 eV (0.7%). ", "lab_check": "The conductance hasn't been checked against measurements. The work functions missed our check, on 24 clean faces of ten elements, in films of 1.5 nm or more, against Derry, Kern and Worth's recommended values (as arXiv:1902.07811 quotes them). On average r²SCAN's were 0.28 eV (5.9%) off, PBEsol's 0.20 eV (4.2%) and RPBE's 0.41 eV (8.7%), mostly too low, where our mark was 5%. Their changes between faces were 38 to 43% off, against a mark of 35%, though about 89% had the right sign.", "results": {"r²SCAN": {"ballistic_conductance_along": {"[011]": {"in_quanta_of_2e2_over_h_per_nm_of_width": 8.96, "per_area_of_the_cross_section_per_fOhm_m2": 1.29, "the_bulk's_per_fOhm_m2": 1.17, "over_the_bulk's": 1.1, "quanta_with_the_chemical_potential_shifted_by_eV": {"-0.2": 8.84, "-0.1": 8.91, "+0.1": 9.02, "+0.2": 9.06}, "conductivity_over_the_bulk's_if_all_states_had_one_lifetime": 1.05}, "[001]": {"in_quanta_of_2e2_over_h_per_nm_of_width": 8.28, "per_area_of_the_cross_section_per_fOhm_m2": 1.2, "the_bulk's_per_fOhm_m2": 1.11, "over_the_bulk's": 1.08, "quanta_with_the_chemical_potential_shifted_by_eV": {"-0.2": 8.27, "-0.1": 8.19, "+0.1": 8.38, "+0.2": 8.44}, "conductivity_over_the_bulk's_if_all_states_had_one_lifetime": 1.05}}, "density_of_states_at_the_chemical_potential_per_eV_and_atom_of_the_conductor": 0.322, "the_bulk's_density_of_states": 0.282, "work_function_eV": 4.62, "excess_energy_eV_per_atom": 0.457, "excess_energy_per_nominal_surface_J_m2": 1.72}, "PBEsol": {"lengths_scaled_by": 0.9966, "ballistic_conductance_along": {"[011]": {"in_quanta_of_2e2_over_h_per_nm_of_width": 8.98, "per_area_of_the_cross_section_per_fOhm_m2": 1.3, "the_bulk's_per_fOhm_m2": 1.18, "over_the_bulk's": 1.1, "quanta_with_the_chemical_potential_shifted_by_eV": {"-0.2": 8.87, "-0.1": 8.96, "+0.1": 9.06, "+0.2": 9.11}, "conductivity_over_the_bulk's_if_all_states_had_one_lifetime": 1.04}, "[001]": {"in_quanta_of_2e2_over_h_per_nm_of_width": 8.29, "per_area_of_the_cross_section_per_fOhm_m2": 1.2, "the_bulk's_per_fOhm_m2": 1.12, "over_the_bulk's": 1.08, "quanta_with_the_chemical_potential_shifted_by_eV": {"-0.2": 8.31, "-0.1": 8.26, "+0.1": 8.42, "+0.2": 8.49}, "conductivity_over_the_bulk's_if_all_states_had_one_lifetime": 1.04}}, "density_of_states_at_the_chemical_potential_per_eV_and_atom_of_the_conductor": 0.335, "the_bulk's_density_of_states": 0.295, "work_function_eV": 4.73, "excess_energy_eV_per_atom": 0.474, "excess_energy_per_nominal_surface_J_m2": 1.79}, "RPBE": {"lengths_scaled_by": 1.0272, "ballistic_conductance_along": {"[011]": {"in_quanta_of_2e2_over_h_per_nm_of_width": 8.84, "per_area_of_the_cross_section_per_fOhm_m2": 1.24, "the_bulk's_per_fOhm_m2": 1.12, "over_the_bulk's": 1.11, "quanta_with_the_chemical_potential_shifted_by_eV": {"-0.2": 8.43, "-0.1": 8.48, "+0.1": 8.94, "+0.2": 8.95}, "conductivity_over_the_bulk's_if_all_states_had_one_lifetime": 1.06}, "[001]": {"in_quanta_of_2e2_over_h_per_nm_of_width": 8.31, "per_area_of_the_cross_section_per_fOhm_m2": 1.17, "the_bulk's_per_fOhm_m2": 1.05, "over_the_bulk's": 1.11, "quanta_with_the_chemical_potential_shifted_by_eV": {"-0.2": 8.03, "-0.1": 7.98, "+0.1": 8.34, "+0.2": 8.37}, "conductivity_over_the_bulk's_if_all_states_had_one_lifetime": 1.06}}, "density_of_states_at_the_chemical_potential_per_eV_and_atom_of_the_conductor": 0.364, "the_bulk's_density_of_states": 0.309, "work_function_eV": 4.39, "excess_energy_eV_per_atom": 0.347, "excess_energy_per_nominal_surface_J_m2": 1.23}}, "agreement_on_the_conductance_per_area": {"[011]": {"range_across_methods_as_percent_of_their_mean": 5, "it_is": "above the bulk's in every method"}, "[001]": {"range_across_methods_as_percent_of_their_mean": 3, "it_is": "above the bulk's in every method"}}, "inside_the_film": {"about": "In r²SCAN. The shares of the conductance along [011] weigh each state by its projections on the atoms' spheres, which favour d orbitals.", "layers": 3, "spacings_of_the_top_layers_in_the_bulk_and_here_A": [[1.788, 1.744], [1.788, 1.744]], "percent_of_the_conductance_by_layer_from_the_top": [["Cu", 33.0], ["Cu", 33.9], ["Cu", 33.0]]}, "structure_in_r²SCAN": {"repeat_A": [[2.5284, 0.0, 0.0], [0.0, 2.5284, 0.0]], "currents'_directions": {"[011]": [1.0, 0.0, 0.0], "[001]": [0.707, 0.707, 0.0]}, "atoms_A": [["Cu", 0.0, 0.0, 7.556], ["Cu", 1.264, 1.264, 9.3], ["Cu", 0.0, 0.0, 11.044]]}, "run_times": ["r²SCAN relaxation of a bulk crystal, in VASP (1 atoms): 18 s on 16 vCPUs (AMD EPYC).", "r²SCAN bands of a bulk crystal, in VASP (1 atoms): 175 s on 16 vCPUs (AMD EPYC).", "PBEsol relaxation of a bulk crystal, in VASP, 2 runs (1 atoms): 5 to 10 s each on 16 vCPUs (AMD EPYC).", "PBEsol bands of a bulk crystal, in VASP (1 atoms): 83 s on 16 vCPUs (AMD EPYC).", "RPBE relaxation of a bulk crystal, in VASP, 2 runs (1 atoms): 6 to 14 s each on 16 vCPUs (AMD EPYC).", "RPBE bands of a bulk crystal, in VASP (1 atoms): 78 s on 16 vCPUs (AMD EPYC).", "PBEsol relaxation of a film, in VASP, 2 runs (3 atoms): 25 to 58 s each on 16 vCPUs (AMD EPYC).", "r²SCAN relaxation of a film, in VASP (3 atoms): 54 s on 16 vCPUs (AMD EPYC).", "r²SCAN single point of a film, in VASP, 2 runs (3 atoms): 46 to 60 s each on 16 vCPUs (AMD EPYC).", "r²SCAN bands of a film, in VASP (3 atoms): 374 s on 16 vCPUs (AMD EPYC).", "r²SCAN single point of a bulk crystal, in VASP (1 atoms): 98 s on 16 vCPUs (AMD EPYC).", "PBEsol bands of a film, in VASP (3 atoms): 142 s on 16 vCPUs (AMD EPYC).", "PBEsol single point of a bulk crystal, in VASP (1 atoms): 50 s on 16 vCPUs (AMD EPYC).", "RPBE bands of a film, in VASP (3 atoms): 122 s on 16 vCPUs (AMD EPYC).", "RPBE single point of a bulk crystal, in VASP (1 atoms): 128 s on 16 vCPUs (AMD EPYC)."]}